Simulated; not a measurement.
{"molecule": "GeCl2(NH2)2", "what": "The cross section and rate for the ionisation of diaminodichlorogermane by electrons, with its polarisability, in the gas", "formula": "H4Cl2GeN2", "ligands": {"NH2": "amido"}, "about": "Each species is calculated as one molecule in vacuum, in its lowest form found. Molecules are chosen to fill series, and some have never been made.", "series": ["The ions of MCl2(NH2)2, in the gas", "The ions of Ge(NH2)2X2, in the gas", "The ions of GeCl2X2, in the gas", "The ions of GeClₙ(NH2)2, in the gas", "The ions of GeCl₄₋ₙ(NH2)ₙ, in the gas", "The ions of GeCl2(NH2)ₙ, in the gas"], "method": {"structure": "The lowest form found of the neutral, a singlet, from starts that the learned potential OrbMol-v2 proposed. It was relaxed in ωB97X-D3(BJ), in PySCF.", "cross_section": "The binary-encounter-Bethe (BEB) model of Kim and Rudd (Phys. Rev. A 50, 3954), a formula with no fitted constant, on the binding and kinetic energies of Hartree–Fock orbitals from PySCF 2.15.1. Those are in def2-TZVP. The level with the largest share (97%) of the orbital that ωB97X-D3(BJ)'s ion lacks is moved to ωB97M-V's vertical ionisation energy, as is any that lies above that, and the others keep Hartree–Fock's energies, which are often too deep. The rates depend strongly on those levels, so they're rougher than the peak. It's the total over all the ions that a collision gives, but leaves out excitation followed by autoionisation. Orbitals of like energies are listed together. Atoms beyond Ne have that basis uncontracted, and SBKJC core potentials, after Huo and Kim (Chem. Phys. Lett. 319, 576). Ionisation from those cores is left out.", "on_G₀W₀'s_levels": "The same sum, on ωB97X-D3(BJ)'s orbitals in that basis, with their binding energies from PySCF's G₀W₀ (density-fitted, by analytic continuation), and with no level moved. Each estimates a band of the photoelectron spectrum, without spin–orbit coupling, though beyond about 20 eV a real band often breaks up into satellites. Levels that DFT puts deeper than 40 eV only keep DFT's energies, and are marked so. A level's make-up is Löwdin's, in the free atoms' orbitals.", "dipole_and_polarisability": "ωB97M-V without its VV10 term, in PySCF, with all electrons in x2c-TZVPPall and diffuse functions. The polarisability is the electronic part alone, from the dipole in small static fields."}, "checks_against_measurements": ["On 13 measured peak cross sections of main-group molecules (etchants, CO2 and halides of Si, Ga, Ge and Sn), BEB on Hartree–Fock's levels is off by a mean of 1.54 Å² (20.6%), and it misses the limits that were set beforehand (20% in values, 50% in their differences, and 85% of those with the right sign). Its mean signed error is -9.8%, and its largest is 3.71 Å². Its differences between related molecules are 38% off, and 10 of the 11 that are clearly not zero have the right sign. On those 13, BEB on G₀W₀'s levels is off by 22.7%, and misses the limits too. On 7 more (alcohols, oxides of nitrogen and C2H2), which are too few to judge, the two are off by 12.5% and 20.6%, or 16.1% and 19.5% with a rough value for SiMe4.", "The rates, and the cross sections away from the peak, aren't checked.", "On 240 measured photoelectron bands up to 20 eV, of 50 small closed-shell molecules with no metal (matched in order), G₀W₀ is off by a mean of 0.24 eV (1.6%) and at most 1.0 eV, which passes the limit of 3% that was set beforehand. On 58 measured first bands of closed shells, many with heavy atoms, G₀W₀ is off by a mean of 0.15 eV (1.3%) and at most 0.5 eV, which passes the limit of 3% that was set beforehand. Radicals' aren't checked.", "On 16 measured polarisabilities (of hydrides, halides, three metallocenes and OsO4), ωB97M-V is off by a mean of 0.31 Å³ (3.6%), which passes the limit of 6% that was set beforehand, as do its trends. It had no case like this one, so this counts as unchecked."], "vertical_ionisation_energy_eV": {"ωB97M-V": 10.51, "PBE0-D3(BJ)": 10.1, "r²SCAN-D4": 9.82, "B2GP-PLYP-D3(BJ)": 10.37, "CCSD(T)": 10.56}, "Hartree–Fock_orbitals_[binding_eV,kinetic_eV,electrons]": [[11.8, 38.0, 4, "moved to the ionisation energy"], [12.3, 24.8, 2], [12.7, 23.9, 2], [13.0, 27.7, 2], [13.1, 24.0, 2], [14.6, 23.5, 2], [15.4, 27.1, 2], [15.6, 35.8, 2], [18.4, 34.4, 4], [19.9, 24.6, 2], [29.3, 14.8, 2], [29.8, 18.4, 2], [31.1, 49.5, 2], [32.0, 41.4, 2], [423.6, 601.9, 4]], "BEB_cross_section_Å²": {"12 eV": 0.32, "15 eV": 1.73, "20 eV": 4.86, "30 eV": 9.38, "50 eV": 13.1, "70 eV": 13.9, "100 eV": 13.5, "200 eV": 10.6, "500 eV": 6.18, "1000 eV": 3.72}, "its_peak": {"eV": 74, "Å²": 13.9}, "BEB_rate_coefficient_for_Maxwellian_electrons_m³_per_s": {"kT = 2 eV": {"value": 2.5e-16, "with_the_methods'_highest_and_lowest_ionisation_energies": [2.5e-16, 3.4e-16]}, "kT = 3 eV": {"value": 2.4e-15, "with_the_methods'_highest_and_lowest_ionisation_energies": [2.3e-15, 2.8e-15]}, "kT = 5 eV": {"value": 1.7e-14, "with_the_methods'_highest_and_lowest_ionisation_energies": [1.7e-14, 1.9e-14]}, "kT = 10 eV": {"value": 9.3e-14, "with_the_methods'_highest_and_lowest_ionisation_energies": [9.3e-14, 9.9e-14]}}, "on_G₀W₀'s_levels": {"G₀W₀_levels_[binding_eV,kinetic_eV,electrons,make-up]": [[10.8, 39.8, 4, "77% N 2p"], [11.6, 24.9, 2, "96% Cl 3p"], [12.0, 24.0, 2, "95% Cl 3p"], [12.2, 27.9, 2, "77% Cl 3p"], [12.3, 23.9, 2, "92% Cl 3p"], [13.7, 23.3, 2, "67% Cl 3p"], [14.4, 27.6, 2, "47% Cl 3p, 28% N 2p"], [14.6, 36.4, 2, "63% N 2p"], [17.3, 34.8, 4, "63% N 2p, 29% H 1s"], [18.4, 24.5, 2, "40% N 2p, 25% Ge 4s"], [24.7, 15.0, 2, "87% Cl 3s"], [25.3, 21.2, 2, "69% Cl 3s"], [27.1, 50.4, 2, "62% N 2s, 26% H 1s"], [27.7, 38.8, 2, "48% N 2s, 21% H 1s"], [392.3, 601.4, 4, "100% N 1s", "DFT's"]], "BEB_cross_section_Å²": {"12 eV": 0.283, "15 eV": 2.15, "20 eV": 5.67, "30 eV": 10.6, "50 eV": 14.6, "70 eV": 15.3, "100 eV": 14.7, "200 eV": 11.5, "500 eV": 6.63, "1000 eV": 3.99}, "its_peak": {"eV": 71, "Å²": 15.3}, "BEB_rate_coefficient_for_Maxwellian_electrons_m³_per_s": {"kT = 2 eV": 2.9e-16, "kT = 3 eV": 2.8e-15, "kT = 5 eV": 2e-14, "kT = 10 eV": 1.1e-13}, "agreement": "Its first level, at 10.71 eV, is 2% above ωB97M-V's vertical ionisation energy. Its peak is 10% above that on Hartree–Fock's levels, and its rate at kT = 3 eV is 17% above theirs."}, "in_ωB97M-V": {"dipole_moment_D": 1.79, "mean_polarisability_Å³": 11.2}, "atoms_in_ωB97X-D3(BJ)_Å": "Ge 0.000 0.000 0.000; Cl 1.588 0.570 -1.321; Cl -1.471 1.551 -0.148; N 0.782 -0.201 1.612; H 1.460 0.507 1.856; H 0.146 -0.366 2.381; N -0.875 -1.519 -0.421; H -0.293 -2.341 -0.508; H -1.514 -1.451 -1.200", "run_times": ["ωB97X-D3(BJ) relaxations of a neutral species, with its vibrations, and its single points in four functionals and with spin–orbit coupling, and its ions at that structure, its Hartree–Fock orbitals and its dipole in small fields, in PySCF (9 atoms): 699 s on 4 vCPUs (AMD EPYC).", "ωB97X-D3(BJ) single points of a neutral and its cation, with the neutral's Hartree–Fock orbitals and G0W0 levels, in PySCF (9 atoms): 112 s on 4 vCPUs (Intel Xeon)."]}